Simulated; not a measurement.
{"series": "Ions by the loss of OH from AlMe₃₋ₙ(OH)ₙ, in the gas", "what_changes": "the number of Me ligands that OH replaces, n", "about": "These values are gathered from the members' own records, and the series may have further members that aren't given here. A pair of members is compared in the methods that have both. The methods disagree on it if two put it in opposite orders, each by more than any stated margin, and it's otherwise too close to tell if one is within that margin. Signs are counted likewise. A percentage is null where the mean size is within the margin. Agreement between methods doesn't show that they're right.", "quantities": [{"quantity": "the threshold at 0 K of dissociative attachment, with the electron on what is lost, in eV", "methods_and_checks": ["A threshold is the least energy that an electron has to bring for the parts at rest, with no barrier or resonance calculated, and a negative one means that the step gives out energy. Single points in PySCF, in a triple-zeta basis with diffuse functions (quadruple zeta for CCSD(T)), on ωB97X-D3(BJ) structures, with a shared spin–orbit shift and, unless the value is vertical, zero-point energy. A member may never have been made. Each ion has the lowest form that any start reached. Other isomers weren't searched for, and may lie lower. Thresholds of attachment aren't checked against measurements."], "members": [{"member": "e⁻ + AlMe2(OH) → AlMe2 + OH⁻", "ωB97M-V": 3.97, "PBE0-D3(BJ)": 3.79, "r²SCAN-D4": 3.8, "B2GP-PLYP-D3(BJ)": 3.86, "CCSD(T)": 3.88}, {"member": "e⁻ + AlMe(OH)2 → AlMe(OH) + OH⁻", "ωB97M-V": 3.89, "PBE0-D3(BJ)": 3.72, "r²SCAN-D4": 3.72, "B2GP-PLYP-D3(BJ)": 3.78, "CCSD(T)": 3.81}, {"member": "e⁻ + Al(OH)3 → Al(OH)2 + OH⁻", "ωB97M-V": 3.86, "PBE0-D3(BJ)": 3.68, "r²SCAN-D4": 3.67, "B2GP-PLYP-D3(BJ)": 3.76, "CCSD(T)": 3.78}], "agreement": {"margin": 0.05, "all methods": {"on_each_member's_sign": {"agree": 3, "disagree": 0}, "on_each_pair's_order": {"agree": 2, "disagree": 0, "too_close_to_tell": 1}}, "PBE0-D3(BJ) against ωB97M-V": {"on_each_member's_sign": {"agree": 3, "disagree": 0}, "on_each_pair's_order": {"agree": 2, "disagree": 0, "too_close_to_tell": 1}, "mean_difference": -0.177, "mean_absolute_difference_as_percent_of_the_mean_size": 4.5, "mean_absolute_difference_in_changes_between_members_as_percent_of_their_mean_size": 9.1}, "r²SCAN-D4 against ωB97M-V": {"on_each_member's_sign": {"agree": 3, "disagree": 0}, "on_each_pair's_order": {"agree": 2, "disagree": 0, "too_close_to_tell": 1}, "mean_difference": -0.177, "mean_absolute_difference_as_percent_of_the_mean_size": 4.5, "mean_absolute_difference_in_changes_between_members_as_percent_of_their_mean_size": 18.2}, "B2GP-PLYP-D3(BJ) against ωB97M-V": {"on_each_member's_sign": {"agree": 3, "disagree": 0}, "on_each_pair's_order": {"agree": 2, "disagree": 0, "too_close_to_tell": 1}, "mean_difference": -0.107, "mean_absolute_difference_as_percent_of_the_mean_size": 2.7, "mean_absolute_difference_in_changes_between_members_as_percent_of_their_mean_size": 9.1}, "CCSD(T) against ωB97M-V": {"on_each_member's_sign": {"agree": 3, "disagree": 0}, "on_each_pair's_order": {"agree": 2, "disagree": 0, "too_close_to_tell": 1}, "mean_difference": -0.0833, "mean_absolute_difference_as_percent_of_the_mean_size": 2.1, "mean_absolute_difference_in_changes_between_members_as_percent_of_their_mean_size": 9.1}}}, {"quantity": "the threshold at 0 K of dissociative ionisation, in eV", "methods_and_checks": ["A threshold is the least energy that an electron has to bring for the parts at rest, with no barrier or resonance calculated, and a negative one means that the step gives out energy. Single points in PySCF, in a triple-zeta basis with diffuse functions (quadruple zeta for CCSD(T)), on ωB97X-D3(BJ) structures, with a shared spin–orbit shift and, unless the value is vertical, zero-point energy. A member may never have been made. Each ion has the lowest form that any start reached. Other isomers weren't searched for, and may lie lower. The check that follows covers only the members that are marked as within it. On 16 measured thresholds of dissociative ionisation (of halomethanes, three hydrides and three carbonyls), ωB97M-V is off by a mean of 0.25 eV (2.1%), which passes the limit of 3% that was set beforehand, as do its trends."], "members": [{"member": "e⁻ + AlMe2(OH) → AlMe2⁺ + OH + 2 e⁻", "ωB97M-V": 11.67, "PBE0-D3(BJ)": 11.57, "r²SCAN-D4": 11.68, "B2GP-PLYP-D3(BJ)": 11.7, "CCSD(T)": 11.83}, {"member": "e⁻ + AlMe(OH)2 → AlMe(OH)⁺ + OH + 2 e⁻", "ωB97M-V": 12.04, "PBE0-D3(BJ)": 11.97, "r²SCAN-D4": 12.07, "B2GP-PLYP-D3(BJ)": 12.07, "CCSD(T)": 12.19}, {"member": "e⁻ + Al(OH)3 → Al(OH)2⁺ + OH + 2 e⁻", "note": "Al(OH)2⁺ keeps 2 imaginary modes, of up to 89i cm⁻¹, which pushing the atoms that way didn't remove.", "ωB97M-V": 12.71, "PBE0-D3(BJ)": 12.65, "r²SCAN-D4": 12.7, "B2GP-PLYP-D3(BJ)": 12.72, "CCSD(T)": 12.81}], "agreement": {"margin": 0.05, "all methods": {"on_each_member's_sign": {"agree": 3, "disagree": 0}, "on_each_pair's_order": {"agree": 3, "disagree": 0}}, "PBE0-D3(BJ) against ωB97M-V": {"on_each_member's_sign": {"agree": 3, "disagree": 0}, "on_each_pair's_order": {"agree": 3, "disagree": 0}, "mean_difference": -0.0767, "mean_absolute_difference_as_percent_of_the_mean_size": 0.6, "mean_absolute_difference_in_changes_between_members_as_percent_of_their_mean_size": 3.8}, "r²SCAN-D4 against ωB97M-V": {"on_each_member's_sign": {"agree": 3, "disagree": 0}, "on_each_pair's_order": {"agree": 3, "disagree": 0}, "mean_difference": 0.01, "mean_absolute_difference_as_percent_of_the_mean_size": 0.1, "mean_absolute_difference_in_changes_between_members_as_percent_of_their_mean_size": 3.8}, "B2GP-PLYP-D3(BJ) against ωB97M-V": {"on_each_member's_sign": {"agree": 3, "disagree": 0}, "on_each_pair's_order": {"agree": 3, "disagree": 0}, "mean_difference": 0.0233, "mean_absolute_difference_as_percent_of_the_mean_size": 0.2, "mean_absolute_difference_in_changes_between_members_as_percent_of_their_mean_size": 1.9}, "CCSD(T) against ωB97M-V": {"on_each_member's_sign": {"agree": 3, "disagree": 0}, "on_each_pair's_order": {"agree": 3, "disagree": 0}, "mean_difference": 0.137, "mean_absolute_difference_as_percent_of_the_mean_size": 1.1, "mean_absolute_difference_in_changes_between_members_as_percent_of_their_mean_size": 5.8}}}, {"quantity": "the threshold at 0 K of dissociative attachment, with the electron on what remains, in eV", "methods_and_checks": ["A threshold is the least energy that an electron has to bring for the parts at rest, with no barrier or resonance calculated, and a negative one means that the step gives out energy. Single points in PySCF, in a triple-zeta basis with diffuse functions (quadruple zeta for CCSD(T)), on ωB97X-D3(BJ) structures, with a shared spin–orbit shift and, unless the value is vertical, zero-point energy. A member may never have been made. Each ion has the lowest form that any start reached. Other isomers weren't searched for, and may lie lower. Thresholds of attachment aren't checked against measurements."], "members": [{"member": "e⁻ + AlMe2(OH) → AlMe2⁻ + OH", "ωB97M-V": 4.75, "PBE0-D3(BJ)": 4.59, "r²SCAN-D4": 4.7, "B2GP-PLYP-D3(BJ)": 4.79, "CCSD(T)": 4.68}, {"member": "e⁻ + AlMe(OH)2 → AlMe(OH)⁻ + OH", "ωB97M-V": 4.49, "PBE0-D3(BJ)": 4.35, "r²SCAN-D4": 4.45, "B2GP-PLYP-D3(BJ)": 4.55, "CCSD(T)": 4.46}, {"member": "e⁻ + Al(OH)3 → Al(OH)2⁻ + OH", "ωB97M-V": 4.06, "PBE0-D3(BJ)": 3.94, "r²SCAN-D4": 4.06, "B2GP-PLYP-D3(BJ)": 4.16, "CCSD(T)": 4.1}], "agreement": {"margin": 0.05, "all methods": {"on_each_member's_sign": {"agree": 3, "disagree": 0}, "on_each_pair's_order": {"agree": 3, "disagree": 0}}, "PBE0-D3(BJ) against ωB97M-V": {"on_each_member's_sign": {"agree": 3, "disagree": 0}, "on_each_pair's_order": {"agree": 3, "disagree": 0}, "mean_difference": -0.14, "mean_absolute_difference_as_percent_of_the_mean_size": 3.2, "mean_absolute_difference_in_changes_between_members_as_percent_of_their_mean_size": 5.8}, "r²SCAN-D4 against ωB97M-V": {"on_each_member's_sign": {"agree": 3, "disagree": 0}, "on_each_pair's_order": {"agree": 3, "disagree": 0}, "mean_difference": -0.03, "mean_absolute_difference_as_percent_of_the_mean_size": 0.7, "mean_absolute_difference_in_changes_between_members_as_percent_of_their_mean_size": 7.2}, "B2GP-PLYP-D3(BJ) against ωB97M-V": {"on_each_member's_sign": {"agree": 3, "disagree": 0}, "on_each_pair's_order": {"agree": 3, "disagree": 0}, "mean_difference": 0.0667, "mean_absolute_difference_as_percent_of_the_mean_size": 1.5, "mean_absolute_difference_in_changes_between_members_as_percent_of_their_mean_size": 8.7}, "CCSD(T) against ωB97M-V": {"on_each_member's_sign": {"agree": 3, "disagree": 0}, "on_each_pair's_order": {"agree": 3, "disagree": 0}, "mean_difference": -0.02, "mean_absolute_difference_as_percent_of_the_mean_size": 1.1, "mean_absolute_difference_in_changes_between_members_as_percent_of_their_mean_size": 15.9}}}]}